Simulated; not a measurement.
{"formula": "K2BaNb2O7", "space_group": "I4/mmm", "property": "band gap", "method": {"name": "HSE06, without phonons or spin–orbit coupling, but for the values that name the coupling", "program": "dft", "known_error": "In our tests on 25 oxides of early transition metals to which it gave 2 to 4 eV, HSE06 missed the measured gap, mostly an edge of absorption, by 0.4 eV on average, and was usually too wide."}, "notes": ["Coordinates of k are in the reciprocal axes of the conventional cell."], "values": {"band_gap_eV": 2.86, "gap_type": "indirect", "valence_top_at": "zone-boundary point k = (0.5, 0.5, 0)", "conduction_bottom_at": "Γ", "least_direct_gap_eV": 3.23, "least_direct_gap_at": "Γ", "band_gap_with_spin_orbit_eV": 2.86}, "structure": {"cell": {"a": 4.025, "c": 21.872}, "sites": [["K", "4e", 0, 0, 0.1919], ["Ba", "2a", 0, 0, 0], ["Nb", "4e", 0, 0, 0.4006], ["O", "2b", 0, 0, 0.5], ["O", "4e", 0, 0, 0.3168], ["O", "8g", 0, 0.5, 0.0922]], "relaxed_in": "r²SCAN", "starting_structure": "a calculated one, made by putting other elements into a structure from the Materials Project or the Crystallography Open Database and relaxing it with the learned potential PET-OMat"}, "ground_state": {"method": "r²SCAN", "program": "dft", "energy_above_hull_meV_per_atom": 0, "band_gap_eV": 1.91, "magnetic_order": "none"}, "notes_on_the_results": {"notes": ["Spin–orbit coupling doesn't change the gap in r²SCAN on this structure, and so is taken not to change HSE06's."]}, "run_times": {"this_property": ["HSE06 single point with band energies (12 atoms, 64 k-points, bands at 2 k-points): 11 s on 16 vCPUs (AMD EPYC).", "r²SCAN+SOC single point with band energies (12 atoms, 64 k-points, with a search for the band edges over many further k-points): 11 s on 16 vCPUs (AMD EPYC).", "Together these used 5.9 vCPU-minutes.", "Of these, the runs added for a study of the band edges with spin–orbit coupling (methods run: r²SCAN+SOC) used 2.9 vCPU-minutes.", "A calculation may also rest on runs that weren't added for it."]}}